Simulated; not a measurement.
{"formula": "Ba2Pt4Zn3Ge", "space_group": "P-4m2", "property": "optical response and colour of a metal", "method": {"name": "r²SCAN", "program": "dft", "known_error": "In our tests on 21 metals, its reflectance near 633 nm missed the measured one by 4 percentage points in the median, but by 19 to 28 in copper, TiN and AuAl₂, and in an earlier test by 38 in VN."}, "notes": ["The spectrum is that of independent particles, without local fields or spin–orbit coupling. The free electrons' damping isn't calculated, but taken as 0.1 eV. The transitions between bands are smeared by 0.1 eV, and their lifetimes, which would smooth peaks and dips, are left out.", "A reflectance is a flat surface's at normal incidence, and the colour is that of its mirror reflection in daylight. They and ε are means over polarisations. The film is free-standing and has that mean ε, and the sunlight is AM1.5G. The sphere is far smaller than the wavelength, and a value for a range is a mean over photon energy.", "The lowest plasmon is taken as the first energy at which ε₁ rises through zero with an ε₂ under 2, or under 5 if that zero is sharp. The strongest peak of energy loss can lie far higher. Over 8 eV ε₁ often grazes zero, so the plasmon can be many eV wide, and another zero could have counted. Its energy hasn't been tested against measurement."], "structure": {"cell": {"a": 4.495, "c": 10.269}, "sites": [["Ba", "2g", 0, 0.5, 0.2429], ["Pt", "1a", 0, 0, 0], ["Pt", "1b", 0.5, 0.5, 0], ["Pt", "2g", 0, 0.5, 0.6164], ["Zn", "1c", 0.5, 0.5, 0.5], ["Zn", "2g", 0, 0.5, 0.874], ["Ge", "1d", 0, 0, 0.5]], "relaxed_in": "r²SCAN", "starting_structure": "a calculated one from the Alexandria database"}, "values": {"unscreened_plasma_energy_of_free_electrons_eV": 4.21, "least_unscreened_plasma_energy_over_polarisations_eV": 1.97, "polarisation_of_plasmon_and_onset": "across c", "lowest_plasmon_eV": 11.77, "interband_onset_eV": null, "reflectance_percent": {"450 nm": 48, "550 nm": 53, "633 nm": 61, "650 nm": 61}, "permittivity_at_633_nm": {"ε1": -7.4, "ε2": 16}, "interband_ε2": {"0.5 eV": 43, "0.75 eV": 29, "1 eV": 25, "1.25 eV": 32, "1.5 eV": 23, "2 eV": 14, "3 eV": 10, "5 eV": 5.4}, "plasmonic_quality_−ε1/ε2_at_633_nm": 0.47, "colour_CIELAB": {"L*": 78, "a*": 6, "b*": 6, "C*": 8}, "sunlight_absorbed_by_an_opaque_piece_percent": 40, "daylight_through_a_10_nm_film_percent": 34, "width_of_hyperbolic_range_eV": 0.0, "absorption_of_a_small_sphere_in_water_um2_per_um3": {"400 to 700 nm": 22, "700 to 1350 nm": 5.3}, "mean_interband_ε2_from_800_to_2500_nm": 29}, "ground_state": {"method": "r²SCAN", "program": "dft", "energy_above_hull_meV_per_atom": 94, "magnetic_order": "none"}, "notes_on_the_results": {"notes": ["The free electrons' plasma energy is 4.21 eV (5.0 across c and 2.0 along c). The plasmon is given for light polarised across c, where the crystal conducts best. That polarisation's ε₁ first rises through zero at 5.95 eV, but with an ε₂ of 3.5 that is too damped to count as a plasmon. With such a loss a zero counts only if its width is under a fifth of its energy, and this one's width is 4.30 eV. The lowest zero that is sharp, or has little loss, is the plasmon at 11.77 eV.", "For light polarised across c, the ε₂ of the transitions between bands is already over 1 at 0.3 eV, the lowest energy that is looked at, so no onset is given. A clear window, in which it stays under 1 just above the plasmon, is looked for only where the plasmon lies under 5 eV.", "At 633 nm, depending on the polarisation, it reflects 63% across c and 58% along c, a contrast of 5 points.", "The absorption of a small sphere of it in water has no strong, clear peak between 0.5 and 5 eV, but rises to 81 μm² per μm³ by 5 eV. The sphere's plasmon needs ε₁ near −3.5 and a small ε₂.", "From 3.40 eV to 4.50 eV, ε₁ is negative for one polarisation and positive for another, and that is the widest of several such stretches. But to count as hyperbolic it has to be larger in size than ε₂ in both, and no such range is 0.05 eV wide. Within that stretch it comes nearest at 4.08 eV, where ε is −2.1 + 6.3i across c and 2.8 + 7.6i along c."]}, "run_times": {"this_property": ["r²SCAN single point with independent-particle optics (10 atoms, 294 k-points, 147-point k-mesh for the optics, 165 bands, k·p interpolation between the k-points): 2.3 min on 4 vCPUs (Intel Xeon)."]}}